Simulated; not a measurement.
{"formula": "Na3HfF7", "space_group": "Cm", "property": "relaxed structure and formation energy", "method": {"name": "r²SCAN", "program": "dft", "known_error": "On oxides and halides in our tests, it missed measured formation enthalpies by 0.07 eV per atom and volumes by 1% on average. Its competing phases and elements may have used any of our builds. Put on one zero, their energies agreed within 0.13 meV per atom in nine of ten, but about one magnetic run in fifty ended in another state."}, "notes": ["A learned potential took the relaxation's first steps, and DFT finished it. No distortion of lower symmetry was looked for, except any that an order of spins or orbitals brings, so the crystal may be unstable against one.", "The values with spin–orbit coupling rest on a further run, with no atom moved. All the others leave it out.", "The hull is built from a list of measured and predicted phases of these elements, in the same method. Most of those were relaxed by a learned potential and then loosely by DFT, which in a few left the potential's cell as it was.", "In our tests the cohesive energies of 22 transition metals missed by 0.4 eV per atom on average, and a compound carries its elements' errors in proportion.", "A label such as Na1 counts that element's sites, in the structure's order.", "The formation energy is relative to bcc Na, hcp Hf and F₂ molecules.", "Our list of phases has no other structure of this formula, so none was compared.", "The relaxed crystal is itself among the listed phases, one from the Materials Project.", "The gap of a halide in r²SCAN is typically 25 to 35% too narrow, by our tests."], "values": {"formation_energy_eV_per_atom": -3.531, "energy_above_hull_meV_per_atom": 15, "cohesive_energy_eV_per_atom": 4.96, "band_gap_eV": 7.13, "gap_is_direct": false, "least_direct_gap_eV": 7.25, "density_g_per_cm3": 4.22, "volume_Å3_per_atom": 13.6, "magnetic_order": "none", "formation_energy_with_spin_orbit_eV_per_atom": -3.529, "band_gap_with_spin_orbit_eV": 7.13, "least_direct_gap_with_spin_orbit_eV": 7.25, "dimensions_of_bonding": 3, "is_polar": true, "nearest_neighbours_Å": {"Hf–F": 2.04, "Na–F": 2.24}, "neighbours": {"Na1": "7 F (5 at 2.24 to 2.28 and 2 at 2.95 Å)", "Na2": "7 F at 2.32 to 2.47 Å", "Hf": "7 F at 2.04 to 2.08 Å", "F1, F2, F3 and F5": "1 Hf at 2.05 to 2.08 Å and 3 Na at 2.24 to 2.44 Å", "F4": "1 Hf at 2.04 Å and 3 Na (1 at 2.32, 1 at 2.47 and 1 at 2.95 Å)"}, "shortest_distances_of_other_pairs_Å": {"Na–Hf": 3.48, "Na–Na": 3.51}, "lowest_mixture_of_other_formulas": [{"formula": "Na5Hf2F13", "space_group": "C2/m", "share_of_atoms": 0.909, "formation_energy_eV_per_atom": -3.606, "structure_is_from": "the Materials Project"}, {"formula": "NaF", "space_group": "Fm-3m", "share_of_atoms": 0.091, "formation_energy_eV_per_atom": -2.951, "structure_is_from": "the Materials Project"}], "energy_above_that_mixture_meV_per_atom": 15}, "structure": {"cell": {"a": 7.568, "b": 7.704, "c": 6.193, "beta": 124.07}, "sites": [["Na", "2a", 0, 0, 0], ["Na", "4b", 0.0234, 0.2692, 0.5591], ["Hf", "2a", 0.469, 0, 0.0208], ["F", "2a", 0.1396, 0, 0.7593], ["F", "2a", 0.3607, 0, 0.2621], ["F", "2a", 0.662, 0, 0.8855], ["F", "4b", 0.1724, 0.3252, 0.2989], ["F", "4b", 0.3912, 0.2311, 0.8203]], "relaxed_in": "r²SCAN", "before_relaxation": {"source": "a calculated one from the Materials Project", "space_group": "Cm", "cell": {"a": 7.553, "b": 7.605, "c": 6.182, "beta": 124.27}, "sites": [["Na", "2a", 0, 0, 0], ["Na", "4b", 0.0202, 0.2684, 0.5541], ["Hf", "2a", 0.4665, 0, 0.0172], ["F", "2a", 0.1367, 0, 0.7575], ["F", "2a", 0.3594, 0, 0.2587], ["F", "2a", 0.6652, 0, 0.8916], ["F", "4b", 0.1672, 0.3223, 0.294], ["F", "4b", 0.3881, 0.2305, 0.8122]]}}, "notes_on_the_results": {"notes": ["Through its 7 F, each Na shares edges with 6 Na and 3 Hf, and corners with 2 Na and 1 Hf. Through its 7 F, Hf shares edges with 9 Na, and corners with 3 Na.", "No moments survive from a start with parallel spins.", "The band gap is indirect, from the zone-boundary point k = (0, 0, 0.5) to Γ. The least direct gap lies at Γ. Here k is in the reciprocal axes of the conventional cell."]}, "run_times": {"relaxation_and_ground_state": ["The learned potential PET-MAD, first guess at the structure, which DFT may not use (11 atoms): 12 s on 4 vCPUs (Intel Xeon).", "r²SCAN single point, 3 runs (11 atoms): from 13 s (45 k-points) to 45 s (294 k-points) on 4 vCPUs (Intel Xeon), summing to 86 s.", "r²SCAN relaxation (11 atoms, 60 k-points, 7 steps): 26 s on 4 vCPUs (Intel Xeon).", "r²SCAN single point with band energies (11 atoms, 60 k-points, bands at 129 k-points): 11 s on 16 vCPUs (Intel Xeon).", "r²SCAN single point with band energies, 2 runs (11 atoms, 60 k-points): 16 s (bands at 11 k-points) and 25 s (bands at 21 k-points) on 4 vCPUs (Intel Xeon).", "r²SCAN+SOC single point with band energies (11 atoms, 45 k-points, bands at 12 k-points): 10 s on 16 vCPUs (Intel Xeon).", "Together these used 17 vCPU-minutes."]}}